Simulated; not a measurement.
{"formula": "YMg11Pd", "space_group": "C2/m", "property": "Bader charges", "method": {"name": "r²SCAN, with Bader's analysis of the density", "program": "our DFT code", "known_error": "In our tests on over 100 crystals, our DFT code's and VASP's mean charges of an element differed by 0.01 e in the median, and by about 0.3 e at most, in perchlorates, where our DFT code's match a calculation with all the electrons."}, "notes": ["Sites are numbered by element in the order of the structure's list, and are given only where an element's atoms differ by 0.05 e or more.", "A Bader charge is not an oxidation state: in a salt it's usually smaller, and in an alloy it also counts how the atoms share the space.", "Our own script averages the atoms' charges, and gives any maximum of the density on a bond between two like atoms of a non-metal or metalloid to those atoms.", "Electrons between the atoms, as in an electride, count as an atom's unless the density has a maximum there."], "values": {"mean_charges_e": {"Y": 1.37, "Mg": 0.81, "Pd": -6.21}, "charges_of_unlike_sites_e": {"Mg1": 1.07, "Mg2": 0.56, "Mg3": 0.9, "Mg4": 0.79}, "mean_basin_volumes_Å3": {"Y": 22.3, "Mg": 14.1, "Pd": 71.7}, "electrons_outside_the_atoms_per_formula_unit": 4.09}, "structure": {"cell": {"a": 5.682, "b": 14.29, "c": 7.597, "beta": 110.87}, "sites": [["Y", "2a", 0, 0, 0], ["Mg", "2c", 0, 0, 0.5], ["Mg", "4e", 0.25, 0.25, 0], ["Mg", "8j", 0.0961, 0.3978, 0.2181], ["Mg", "8j", 0.1903, 0.1683, 0.359], ["Pd", "2d", 0, 0.5, 0.5]], "relaxed_in": "r²SCAN", "starting_structure": "a calculated one from the Alexandria database"}, "ground_state": {"method": "r²SCAN", "program": "our DFT code", "energy_above_hull_meV_per_atom": 20, "magnetic_order": "none"}, "notes_on_the_results": {"notes": ["The density has maxima away from the nuclei, whose 4.09 electrons per formula unit belong to no atom.", "The basins leave out 13% of the cell, where the density is under 0.001 electrons per bohr³ or belongs to no atom."]}, "run_times": {"this_property": ["Our DFT code, r²SCAN single point with Bader charges (13 atoms, 375 k-points): 40 s on 16 vCPUs (AMD EPYC)."]}}